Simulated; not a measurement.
{"formula": "Ca4Ni", "space_group": "Pm-3m", "property": "electric field gradients and quadrupole couplings", "method": {"name": "r²SCAN", "program": "dft", "known_error": "In our tests on 74 crystals, 83 quadrupole couplings of various elements lay typically 10% from the measured ones, and within 25% four times in five, though small ones can be far off."}, "notes": ["The gradients are for atoms at rest. Vzz is the tensor's principal value of largest size. A coupling is the size of eQVzz/h, for the isotope's tabulated quadrupole moment Q (Stone, IAEA, INDC(NDS)-0833, 2021). A site's number counts its element's sites in the structure's order."], "structure": {"cell": {"a": 5.576}, "sites": [["Ca", "1a", 0, 0, 0], ["Ca", "3c", 0, 0.5, 0.5], ["Ni", "1b", 0.5, 0.5, 0.5]], "relaxed_in": "r²SCAN", "starting_structure": "a calculated one from the Alexandria database"}, "values": {"sites": {"Ca1": {"Vzz_1e21_V_per_m2": 0.0}, "Ca2": {"Vzz_1e21_V_per_m2": -2.96, "asymmetry": 0.0, "Vzz_axis": "along ⟨100⟩ (towards a neighbouring Ni)", "isotope": "43Ca", "quadrupole_coupling_size_MHz": 2.92, "highest_NQR_line_MHz": 0.625}, "Ni": {"Vzz_1e21_V_per_m2": 0.0}}}, "ground_state": {"method": "r²SCAN", "program": "dft", "energy_above_hull_meV_per_atom": 48, "magnetic_order": "none"}, "run_times": {"this_property": ["r²SCAN single point with electric field gradients, 2 runs (5 atoms): 9 s (1,024 k-points) and 20 s (2,916 k-points) on 4 vCPUs."]}}